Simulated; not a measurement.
{"formula": "BaPtSn3", "space_group": "I4mm", "property": "surface energy and work function", "of": {"face": "(1 0 1)", "terminations": ["half a plane of Ba, with Sn at 1.12 Å and Pt at 1.57 Å beneath it as cut", "half a plane of Ba, with Sn at 1.14 Å and Sn at 1.87 Å beneath it as cut"]}, "method": {"name": "r²SCAN on a slab", "program": "dft", "known_error": "In our r²SCAN tests, work functions were 0.2 eV too low on average and up to 0.7 (37 faces of 16 crystals), and five elements' mean surface energies within 21% of measurement; compounds' are untested."}, "notes": ["The surface stress is rough: in our test on one face of a metal, it went from 0.8 to 1.9 N/m with the mesh and the thickness.", "The cut leaves half of one plane on each side, and a face that ends in a whole plane can have very different values.", "The cut breaks 19.9 Ba–Sn (3.62 to 3.73 Å), 8.3 Ba–Pt (3.87 to 3.88 Å), 3.3 Pt–Sn (2.70 Å) and 3.3 Sn–Sn (3.07 Å) bonds per nm², for the two new faces together.", "The slab's two sides differ, so its energy and stress are their means, and any pair of numbers is in the order of the terminations.", "The slab is bare and stoichiometric. A learned potential (PET-OMat) chose its cut and starting positions, from which r²SCAN relaxed it, with its middle held. A reconstruction may have been missed, and no other thickness was tried.", "The values leave out spin–orbit coupling."], "structure": {"cell": {"a": 4.937, "c": 11.144}, "sites": [["Ba", "2a", 0, 0, 0], ["Pt", "2a", 0, 0, 0.3474], ["Sn", "2a", 0, 0, 0.5851], ["Sn", "4b", 0, 0.5, 0.2486]], "relaxed_in": "r²SCAN", "starting_structure": "a calculated one from the Materials Project", "slab": {"atoms": 30, "thickness_A": 13.5, "surface_cell": {"a": 6.58, "b": 9.59, "gamma": 107.4}}}, "values": {"mean_surface_energy_J_per_m2": 0.71, "work_function_eV": [2.83, 2.82], "mean_tensile_surface_stress_averaged_over_directions_N_per_m": 1.2, "outer_atoms_move_out_from_slab_middle_A": [{"Ba": -0.22}, {"Ba": -0.33}]}, "ground_state": {"method": "r²SCAN", "program": "dft", "energy_above_hull_meV_per_atom": 0, "magnetic_order": "none"}, "notes_on_the_results": {"notes": ["Another cut of this face gives 0.78 J/m², as the mean of its two sides."]}, "run_times": {"this_property": ["The learned potential PET-OMat, first guess at the structure, which DFT may not use (5 atoms): 10 s on 4 vCPUs (Intel Xeon).", "The learned potential PET-OMat, screening and relaxations of candidate slabs, 3 runs (at most 112 atoms): from 30 s (1 face) to 2.2 min (12 faces) on 16 vCPUs (AMD EPYC), summing to 3.2 min.", "r²SCAN relaxation in a fixed cell, 5 runs (cell with vacuum): from 16 s (15 atoms, 64 k-points, 4 steps) to 88 s (25 atoms, 36 k-points, 5 steps) on 16 vCPUs (AMD EPYC), summing to 4.5 min.", "r²SCAN single point, 6 runs: from 39 s (10 atoms, 768 k-points) to 93 s (30 atoms, 54 k-points, cell with vacuum) on 16 vCPUs (AMD EPYC), summing to 5.9 min.", "r²SCAN single point, 4 runs: from 32 s (15 atoms, 121 k-points, cell with vacuum) to 2.0 min (5 atoms, 1,584 k-points) on 4 vCPUs (AMD EPYC), summing to 4.9 min.", "Together these used 4.0 vCPU-hours.", "These runs were for 5 cuts of its faces together."]}}